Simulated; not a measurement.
{"formula": "Fe14RhIr", "space_group": "P4/mmm", "property": "magnetocrystalline anisotropy and orbital moments", "method": {"name": "r²SCAN with spin–orbit coupling, in the projected form, by second variation, summed by tetrahedra, without the spins' canting", "program": "dft", "known_error": "On 20 ferromagnetic metals in our tests, given their measured structures and orders, it had the measured easy direction for 16 and the anisotropy constant within a factor of two for 10, but another order can reverse its sign. r²SCAN has no unique form for spins that can tilt. On 60 random magnets with small cells, in the DFT code but with smearing, older PAW data and coarser k-meshes, the spin–orbit part in its multicollinear form, which we trust less, differed from the projected form's by a median of 21%, and had the other sign for 6."}, "notes": ["With so heavy an element, second variation can be a third off a self-consistent result.", "The anisotropy is for 0 K, and includes the dipolar energy. We haven't tested the orbital moments against measurements.", "An element's sites are numbered as they come in the structure.", "The remaining notes are on the crystal's structure and ground state.", "r²SCAN puts the magnetic metals Cr, Fe and Co too low in energy beside many of their compounds, so one that has been made can seem unstable, most of all where that element is among its competing phases.", "The magnetic orders were compared without spin–orbit coupling, which is strong on Rh and Ir, and can change which is lowest.", "r²SCAN can give a metal moments that are too large, or that the real one lacks, and can choose the wrong order."], "values": {"anisotropy_constant_MJ_per_m3": -1.35, "anisotropy_energy_meV_per_magnetic_atom": -0.12, "easy_plane_at_right_angles_to": "c", "direction_is_clear_of_the_k_point_error": true, "field_that_turns_it_out_of_the_plane_T": 1.4, "spin_magnetisation_T": 2.39, "orbital_moments_μB": {"spins along c": {"Fe1": 0.051, "Fe2": 0.049, "Fe3": 0.067, "Fe4": 0.044, "Fe5": 0.064, "Rh": 0.056, "Ir": 0.06}, "spins along a": {"Fe1": 0.057, "Fe2": 0.062, "Fe3": 0.059, "Fe4": 0.046, "Fe5": 0.065, "Rh": 0.051, "Ir": 0.057}}}, "structure": {"cell": {"a": 5.793, "c": 5.807}, "sites": [["Fe", "1a", 0, 0, 0], ["Fe", "1c", 0.5, 0.5, 0], ["Fe", "2e", 0, 0.5, 0.5], ["Fe", "2f", 0, 0.5, 0], ["Fe", "8r", 0.2495, 0.2495, 0.2445], ["Rh", "1b", 0, 0, 0.5], ["Ir", "1d", 0.5, 0.5, 0.5]], "relaxed_in": "r²SCAN", "starting_structure": "a calculated one from the Alexandria database"}, "ground_state": {"method": "r²SCAN", "program": "dft", "energy_above_hull_meV_per_atom": 5, "magnetic_order": "ferromagnetic"}, "notes_on_the_results": {"notes": ["Spin–orbit coupling is added to the collinear state by second variation. In r²SCAN the spin moments within atomic spheres are Fe1 2.73, Fe2 2.78, Fe3 2.84, Fe4 2.83, Fe5 2.94, Rh 0.93, Ir 0.73 μB. The magnetic atoms are taken to be those of Fe1, Fe2, Fe3, Fe4 and Fe5.", "The spins lie in the plane at right angles to c. Along c they cost 0.117 meV per magnetic atom more, so K = −1.35 MJ/m³, to within about 0.05 from the k-points and how they are summed.", "In meV per magnetic atom, the energy along a less that along c is made of −0.108 from spin–orbit coupling in second variation with smearing, −0.007 from removing the smearing and −0.002 from the dipolar fields between the atoms (without a sample's shape). Half the change in each element's spin–orbit energy is Fe −0.004, Rh −0.028, Ir −0.066. That splits what two elements cause together equally between them, and would add up to the first part if second order were exact.", "Orbital moments are means over a site's atoms, projected on orthogonalised (Löwdin) atomic orbitals, in second variation, and positive where parallel to the atom's spin.", "As a magnet it has no easy axis, and so no magnetic hardness.", "The dipolar part is summed over the spin density of the run without spin–orbit coupling. It leaves out each atom's field on itself, taking an atom to be all the points that lie nearest to it.", "In its projected form, r²SCAN sees the spin density only along the direction that is being tested, so a tilt of the spins away from that direction has no exchange field. Symmetry lets the spins cant when they lie along some of these directions. The projected form leaves out the energy of that canting, which can exceed the whole anisotropy, and reverse its sign.", "The finest k-mesh has 6,750 points. The directions' energies are summed on it by tetrahedra, which have no smearing but converge more slowly with the k-mesh. The density, the spin and orbital moments and the elements' shares have a Gaussian smearing of 0.1 eV. The PAW data and the cutoff, of 627 eV, are the defaults of the DFT code."]}, "run_times": {"this_property": ["r²SCAN single point (16 atoms, 250 k-points, spin-polarised): 26 s on 8 vCPUs (Intel Xeon).", "NumPy and SciPy, dipolar sum over the spin density: 7 s on 8 vCPUs (Intel Xeon).", "r²SCAN single point with force-theorem magnetic anisotropy, continued from the converged state, 2 runs (16 atoms, 250 k-points, spin-polarised): 4.8 min (2,000-point k-mesh for the non-self-consistent bands) and 12 min (6,750-point k-mesh for the non-self-consistent bands) on 8 vCPUs (Intel Xeon).", "Together these used 2.2 vCPU-hours."]}}